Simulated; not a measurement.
{"material": "amorphous Ge₁₆Te₅₀S₃₄", "nominal_atomic_percent": {"Ge": 16.0, "S": 34.0, "Te": 50.0}, "how_its_cells_were_made": "A learned potential (a NEP) cooled 6 melts of about 100 atoms (starting temperature 1200 K) at 0.7 K/ps, under 0.3 GPa, and another, PET-MAD, annealed them. VASP, in r²SCAN+rVV10 without spin, then relaxed each glass's atoms and volume at 0 K. The melts were cooled under a load, which was chosen to bring six trial glasses near their measured densities. So fast a quench leaves more disorder than a real glass has, and the composition may really crystallise or unmix.", "caution": "Some of these results are doubtful; see the notes after them.", "cell": "Number 6 of 6. One cell's values scatter about the glass's.", "atoms_in_the_cell": {"Ge": 16, "S": 34, "Te": 50}, "structure": {"method": "A learned potential's quench, last relaxed in r²SCAN+rVV10 by our DFT code.", "cubic_cell_side_angstrom": 14.716, "positions_angstrom": {"Ge": [[5.76, 5.57, 6.91], [7.86, 8.68, 9.46], [10.49, 6.78, 10.91], [7.2, 6.42, 12.2], [8.35, 9.34, 2.9], [8.52, 12.06, 10.01], [4.91, 2.17, 7.99], [2.1, 11.57, 11.4], [9.67, 3.81, 12.38], [8.35, 8.12, 6.06], [7.79, 0.09, 7.98], [9.71, 0.56, 10.81], [11.07, 13.49, 8.13], [3.96, 7.28, 7.15], [2.05, 9.76, 8.6], [3.0, 4.19, 5.7]], "S": [[2.97, 2.26, 6.89], [12.54, 7.29, 11.47], [6.93, 8.35, 4.25], [5.08, 4.6, 5.01], [8.25, 1.64, 9.54], [10.36, 4.62, 10.37], [7.74, 10.26, 11.05], [10.32, 1.67, 12.63], [3.62, 12.27, 9.9], [0.97, 9.83, 10.56], [5.28, 14.62, 13.66], [4.69, 1.01, 9.84], [9.19, 7.32, 12.67], [6.54, 7.02, 10.16], [6.95, 12.74, 4.06], [0.63, 9.24, 6.98], [8.94, 13.4, 11.77], [3.75, 8.4, 9.08], [7.92, 5.96, 6.76], [9.56, 14.38, 6.69], [7.06, 9.39, 7.55], [2.56, 11.91, 8.16], [5.64, 4.15, 8.65], [9.76, 10.59, 4.05], [7.33, 10.39, 1.19], [6.89, 12.93, 8.77], [6.09, 7.41, 13.88], [9.97, 8.02, 9.12], [9.53, 7.86, 1.68], [2.17, 5.93, 6.85], [11.65, 0.18, 9.77], [3.79, 9.07, 5.8], [10.37, 11.51, 8.93], [6.24, 0.95, 6.63]], "Te": [[2.11, 0.2, 1.61], [0.07, 0.16, 7.73], [4.52, 1.03, 2.68], [1.21, 12.07, 4.75], [13.55, 8.99, 3.51], [5.78, 12.45, 12.72], [0.22, 13.32, 11.92], [7.34, 12.78, 1.77], [10.33, 14.21, 2.71], [13.24, 9.05, 8.18], [3.75, 11.78, 1.86], [7.05, 3.85, 12.31], [0.17, 4.22, 9.28], [10.87, 11.7, 1.56], [14.08, 2.5, 11.32], [3.64, 10.81, 13.37], [10.64, 4.25, 6.05], [12.6, 8.83, 0.27], [10.26, 6.36, 3.46], [13.21, 12.8, 6.83], [4.24, 9.04, 2.04], [2.35, 1.77, 10.55], [2.39, 8.41, 3.94], [4.4, 12.64, 4.39], [13.0, 2.2, 7.22], [14.62, 12.43, 14.66], [10.69, 5.03, 14.45], [1.52, 3.62, 3.69], [2.93, 0.08, 12.84], [0.52, 6.36, 1.01], [9.05, 2.4, 4.71], [12.11, 9.6, 12.36], [7.77, 2.05, 1.06], [3.45, 4.15, 12.01], [1.29, 0.05, 4.31], [8.09, 4.17, 2.82], [13.01, 0.22, 2.99], [14.09, 2.47, 0.47], [13.17, 3.82, 4.89], [11.98, 12.63, 13.81], [11.34, 2.84, 1.16], [3.04, 5.12, 1.5], [11.22, 8.53, 5.25], [5.11, 2.88, 0.65], [0.64, 9.18, 0.25], [3.8, 6.61, 13.7], [12.86, 6.67, 6.84], [1.62, 5.94, 10.9], [13.5, 11.78, 3.04], [14.47, 4.49, 13.37]]}}, "density": {"method": "The volume that VASP's r²SCAN+rVV10 gave after the learned potential's quench.", "known_error": "It was about 4% under the measured density in 32 chalcogenide glasses and films.", "g_per_cm3": 4.5}, "thermal_conductivity": {"method": "Calculated by the harmonic theory of Allen and Feldman, in r²SCAN+rVV10 without spin, by our plane-wave PAW DFT code. That relaxed the cell's atoms again at its volume, to 0.003 eV/Å, and found its force constants by perturbation theory, at 300 eV and Γ. They were interpolated to 4×4×4 wavevectors. The long-ranged forces of the Born charges are left out in this cell, where the filled and empty levels at that k-point, which may be a defect's, lie within 0.5 eV, and the levels there are smeared by 0.05 eV. A mode's diffusivity sums its couplings to the others by the heat flux, and we gave that sum's delta function a Gaussian's standard deviation of 0.39 meV, which is four spacings of the lower half of the modes. The modes have Bose–Einstein statistics, and the structure is frozen at every temperature. Anharmonicity, the long free paths of sound waves, any electrons' heat and a film's interfaces are left out.", "known_error": "It usually reads low, and it failed its check on changes. For about 35 chalcogenide glasses and films at room temperature, it gave a median of about 0.75 of the measured value, and 0.6 to 1.15 for eight in ten. Most bulk selenides read about 0.7, as did Ge₂Sb₂Te₅, the best-measured film, while one laboratory's films and two Te-rich glasses mostly read high. It followed the changes among bulk Ge–Ga–Se glasses, but among like tellurides it did worse than assuming none. Other temperatures are unchecked, and many such glasses soften or crystallise below 600 K.", "at_300_k_w_per_m_k": 0.135, "along_x_y_and_z_at_300_k_w_per_m_k": [0.136, 0.155, 0.114], "by_temperature_w_per_m_k": {"100 K": 0.122, "150 K": 0.129, "200 K": 0.132, "250 K": 0.134, "300 K": 0.135, "400 K": 0.136, "500 K": 0.137, "600 K": 0.137}}, "notes_on_the_results": {"caution": ["Some or all of this glass's cells have partly unmixed, into domains about as wide as a cell. So the values can depend on the cell's size, and needn't be a uniform glass's. "]}, "run_times": ["r²SCAN+rVV10 relaxation, perturbation theory and Allen–Feldman sums in our DFT code (100 atoms): 786 s on 16 vCPUs (AMD EPYC)."]}